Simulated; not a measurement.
{"formula": "(H3O)NO3·2H2O", "space_group": "P2_12_12_1", "property": "electric field gradients and quadrupole couplings", "method": {"name": "r²SCAN+rVV10", "program": "dft", "known_error": "In our tests on 74 crystals, 83 quadrupole couplings of various elements lay typically 10% from the measured ones, and within 25% four times in five, though small ones can be far off."}, "notes": ["The gradients are for atoms at rest. Vzz is the tensor's principal value of largest size. A coupling is the size of eQVzz/h, for the isotope's tabulated quadrupole moment Q (Stone, IAEA, INDC(NDS)-0833, 2021). A site's number counts its element's sites in the structure's order.", "Our tests had no ²H, and no ¹⁴N in a molecule. Where water or a CH₃, NH₃ or NH₄ group turns, a measured coupling is an average, and can be far smaller.", "The remaining notes are on the crystal's structure and ground state.", "In a crystal of molecules, the gap in r²SCAN+rVV10 was typically 35 to 45% narrower than by G₀W₀ in our tests."], "caution": "Some of these results are doubtful; see the notes after them.", "structure": {"cell": {"a": 3.283, "b": 9.341, "c": 14.505}, "sites": [["N", "4a", 0.1761, 0.2258, 0.1667], ["H", "4a", 0.0595, 0.8181, 0.1651], ["H", "4a", 0.0491, 0.5324, 0.666], ["H", "4a", 0.1134, 0.9119, 0.5391], ["H", "4a", 0.1488, 0.2886, 0.6154], ["H", "4a", 0.16, 0.0904, 0.5548], ["H", "4a", 0.1777, 0.0179, 0.4491], ["H", "4a", 0.2907, 0.9276, 0.8041], ["O", "4a", 0.0235, 0.1098, 0.1914], ["O", "4a", 0.1129, 0.9507, 0.8564], ["O", "4a", 0.0437, 0.008, 0.5122], ["O", "4a", 0.1703, 0.7933, 0.1047], ["O", "4a", 0.1854, 0.7579, 0.587], ["O", "4a", 0.1948, 0.3296, 0.2222]], "relaxed_in": "r²SCAN+rVV10", "starting_structure": "a calculated one from the Materials Project"}, "values": {"sites": {"N": {"Vzz_1e21_V_per_m2": 0.3, "asymmetry": 0.87, "Vzz_axis": "towards a neighbouring O", "isotope": "14N", "quadrupole_coupling_size_MHz": 0.146, "highest_NQR_line_MHz": 0.141}, "H1": {"Vzz_1e21_V_per_m2": 3.59, "asymmetry": 0.12, "isotope": "2H", "quadrupole_coupling_size_MHz": 0.248, "highest_NQR_line_MHz": 0.194}, "H2": {"Vzz_1e21_V_per_m2": 3.22, "asymmetry": 0.11, "isotope": "2H", "quadrupole_coupling_size_MHz": 0.223, "highest_NQR_line_MHz": 0.173}, "H3": {"Vzz_1e21_V_per_m2": 2.52, "asymmetry": 0.15, "isotope": "2H", "quadrupole_coupling_size_MHz": 0.174, "highest_NQR_line_MHz": 0.137}, "H4": {"Vzz_1e21_V_per_m2": 3.38, "asymmetry": 0.12, "isotope": "2H", "quadrupole_coupling_size_MHz": 0.234, "highest_NQR_line_MHz": 0.182}, "H5": {"Vzz_1e21_V_per_m2": 1.29, "asymmetry": 0.24, "isotope": "2H", "quadrupole_coupling_size_MHz": 0.089, "highest_NQR_line_MHz": 0.072}, "H6": {"Vzz_1e21_V_per_m2": 2.1, "asymmetry": 0.15, "isotope": "2H", "quadrupole_coupling_size_MHz": 0.145, "highest_NQR_line_MHz": 0.114}, "H7": {"Vzz_1e21_V_per_m2": 3.44, "asymmetry": 0.1, "isotope": "2H", "quadrupole_coupling_size_MHz": 0.237, "highest_NQR_line_MHz": 0.184}, "O1": {"Vzz_1e21_V_per_m2": 21.3, "asymmetry": 0.86, "isotope": "17O", "quadrupole_coupling_size_MHz": 13.2, "highest_NQR_line_MHz": 3.57}, "O2": {"Vzz_1e21_V_per_m2": -12.2, "asymmetry": 0.79, "isotope": "17O", "quadrupole_coupling_size_MHz": 7.53, "highest_NQR_line_MHz": 2.06}, "O3": {"Vzz_1e21_V_per_m2": -12.1, "asymmetry": 0.22, "isotope": "17O", "quadrupole_coupling_size_MHz": 7.47, "highest_NQR_line_MHz": 2.22}, "O4": {"Vzz_1e21_V_per_m2": -13.4, "asymmetry": 0.72, "isotope": "17O", "quadrupole_coupling_size_MHz": 8.29, "highest_NQR_line_MHz": 2.3}, "O5": {"Vzz_1e21_V_per_m2": 21.3, "asymmetry": 0.75, "isotope": "17O", "quadrupole_coupling_size_MHz": 13.2, "highest_NQR_line_MHz": 3.63}, "O6": {"Vzz_1e21_V_per_m2": 21.6, "asymmetry": 0.66, "isotope": "17O", "quadrupole_coupling_size_MHz": 13.3, "highest_NQR_line_MHz": 3.74}}}, "ground_state": {"method": "r²SCAN+rVV10", "program": "dft", "energy_above_hull_meV_per_atom": 0, "magnetic_order": "none"}, "notes_on_the_results": {"notes": ["By Löwdin's projections, N's p orbital along the axis of Vzz holds 0.98 electrons, and the two across it 1.07 each on average. These counts move charge from anions to cations, so they compare only between sites with like neighbours, and to about 0.03 electron. In our tests an imbalance of under 0.2 electron followed the gradient poorly.", "Where the asymmetry is near 1, Vzz's sign and axis say little.", "The remaining notes are on the crystal's structure and ground state.", "Learned potentials relaxed some other structures of this formula and put them higher, and DFT didn't calculate them, so one may still be lower."]}, "run_times": {"this_property": ["r²SCAN+rVV10 single point with electric field gradients (56 atoms, 84 k-points): 20 s on 16 vCPUs (AMD EPYC).", "r²SCAN+rVV10 single point (56 atoms, 84 k-points): 23 s on 16 vCPUs (AMD EPYC).", "Together these used 11 vCPU-minutes."]}}